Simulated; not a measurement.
{"formula": "Ca2Ir2Zn3", "space_group": "C2/m", "property": "Mössbauer parameters", "of": {"nucleus": "193Ir"}, "method": {"name": "r²SCAN", "program": "dft", "known_error": "These runs use's own PAW data, which differ from the ground state's."}, "notes": ["Spin–orbit coupling is left out, which can move the gradients at and beside Ir. In our tests it moved some heavy elements' by next to nothing, and Bi's in Bi₂Se₃ by over half."], "values": {"sites": {"Ir": {"isomer_shift_mm_per_s": 0.74, "quadrupole_splitting_mm_per_s": 3.75, "Vzz_1e21_V_per_m2": 23.3, "asymmetry": 0.51, "Vzz_axis": "at 87° to its shortest bond (to Zn)"}}}, "structure": {"cell": {"a": 10.32, "b": 4.189, "c": 7.008, "beta": 116.66}, "sites": [["Ca", "4i", 0.3564, 0, 0.2259], ["Ir", "4i", 0.3714, 0, 0.8035], ["Zn", "2a", 0, 0, 0], ["Zn", "4i", 0.1566, 0, 0.4309]], "relaxed_in": "r²SCAN", "starting_structure": "a calculated one from the Open Quantum Materials Database"}, "ground_state": {"method": "r²SCAN", "program": "dft", "energy_above_hull_meV_per_atom": 46, "magnetic_order": "none"}, "notes_on_the_results": {"notes": ["The parameters are for atoms at rest. Velocities are for the γ ray of 73 keV. The splitting has the sign of eQVzz, for the ground level's tabulated quadrupole moment Q of +751 mb (Stone, IAEA, INDC(NDS)-0833, 2021).", "By Löwdin's projections in the DFT code, Ir's d orbitals hold 8.52 electrons, and dxy + dx²−y² − (dxz + dyz)/2 − dz² is −0.12, with z along the axis of Vzz. These counts move charge from anions to cations, so they compare only between sites with like neighbours, and to about 0.03 electron. A positive imbalance makes Vzz more positive, but uneven p orbitals, which aren't counted, often outweigh it.", "The isomer shift is against Ir metal, from the density at the nucleus by a straight line that is fitted to the measured shifts of 7 sites. So few sites make the known error itself unsure, and five of them are complex ions, which we calculated in salts of our own choice."]}, "run_times": {"this_property": ["r²SCAN single point with electric field gradients (7 atoms, 2,916 k-points): 28 s on 16 vCPUs (Intel Xeon).", "r²SCAN single point with electric field gradients on a coarser k-mesh as a check (7 atoms, 1,323 k-points): 32 s on 4 vCPUs (Intel Xeon).", "r²SCAN single point (7 atoms, 672 k-points): 12 s on 16 vCPUs (AMD EPYC).", "Together these used 13 vCPU-minutes."]}}